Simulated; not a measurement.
{"formula": "Li4InTcO6", "space_group": "C2", "property": "refractive index and optical absorption", "method": {"name": "r²SCAN by independent particles, moved to HSE06's gap, without excitons, local fields, phonons or spin–orbit coupling", "program": "dft", "known_error": "We have no test on magnets, and in our tests on 54 other crystals with direct gaps over 1.2 eV, it missed the refractive index measured below the gap by 3% on average."}, "notes": ["Spin–orbit coupling, which is left out, may change the gap and this spectrum.", "The onsets share the error of HSE06's gap. In our one test on a magnet of a 4d or 5d metal HSE06's gap was about 2 eV wider than the measured one, and in 44 magnetic insulators of 3d metals it missed by 0.7 eV on average.", "Coordinates of k are in the reciprocal axes of the conventional cell.", "The remaining notes are on the crystal's structure and ground state.", "r²SCAN can choose the wrong magnetic order, or give one to a crystal that really has none."], "caution": "Some of these results are doubtful; see the notes after them.", "structure": {"cell": {"a": 5.256, "b": 9.165, "c": 5.14, "beta": 109.64}, "sites": [["Li", "2a", 0, 0, 0], ["Li", "2a", 0, 0.3129, 0], ["Li", "2a", 0, 0.6414, 0], ["Li", "2b", 0, 0.1584, 0.5], ["In", "2b", 0, 0.8206, 0.5], ["Tc", "2b", 0, 0.4895, 0.5], ["O", "4c", 0.2296, 0.49, 0.2717], ["O", "4c", 0.2324, 0.3378, 0.7377], ["O", "4c", 0.2308, 0.6444, 0.7421]], "relaxed_in": "r²SCAN", "starting_structure": "a calculated one from the Open Quantum Materials Database"}, "values": {"refractive_index_at_long_wavelengths": 2.46, "electronic_permittivity": 6.08, "refractive_index_at_589_nm": 1.69, "refractive_index_at_589_nm_by_polarisation": {"at 28° from a": 2.86, "at 35° from b": 0.78, "at 36° from c": 1.42}, "birefringence_at_long_wavelengths": 0.542, "birefringence_at_589_nm": 2.078, "abbe_number": null, "onset_of_direct_absorption_at_1_per_μm_eV": 1.58, "onset_above_band_gap_eV": 0.05, "onset_of_direct_absorption_at_10_per_μm_eV": 1.69, "direct_absorption_at_589_nm_per_μm": 37, "efficiency_of_an_ideal_solar_cell_0.5_μm_thick_by_direct_absorption_percent": 23.7}, "ground_state": {"method": "r²SCAN", "program": "dft", "energy_above_hull_meV_per_atom": 59, "magnetic_order": "ferromagnetic"}, "notes_on_the_results": {"notes": ["Every transition is moved up by 1.39 eV, which makes the least direct gap 1.58 eV, as in HSE06. The band gap in HSE06 is 1.53 eV, and without phonons nothing is absorbed between the two.", "The transition across r²SCAN's least direct gap, at a point near k = (0.2, 0.67, 0.3), is weak: its Kane energy 2|p|²/m is 0.03 eV, as a mean over polarisations. No transition at that point up to 3.0 eV higher has a mean Kane energy of 1 eV.", "The polarisations' onsets lie close together: their spread, from where one reaches 1 per μm to where all do, is 0.06 eV.", "Up to 9 eV, the mean ε₂, smoothed by 0.1 eV, has peaks of 11 at 1.9 eV, 1.3 at 3.6 eV, 3.8 at 5.1 eV and 6.7 at 8.4 eV.", "Light of 589 nm lies above the direct gap, so the index there is the real part of a complex one, which we haven't tested and which can change fast with the wavelength. The mean index doesn't rise from 656 nm to 486, where it is 2.51 and 1.22, so it has no Abbe number.", "The mean indices, the absorption, its onsets and the efficiency are from n and k averaged over the three principal polarisations, whose permittivities are the eigenvalues of the complex tensor. The electronic permittivity is the mean of those eigenvalues in the static limit, and so needn't be the mean index squared. At 589 nm the three polarisations have indices of 0.78, 1.42 and 2.86, and coefficients 4πk/λ of 11, 15 and 84 per μm. Where the polarisations differ much, a real film or powder can be far from their mean, depending on its grains' size and orientation. Strong transitions at lower photon energies push at least one polarisation's ε₁ near or below zero there. Local fields and those transitions' lifetimes would move and weaken that resonance, so the values at this wavelength are only rough.", "Sunlight (AM1.5G) offers 27.8 mA/cm² above the band gap of 1.53 eV, of which a film 500 nm thick on a mirror, with no reflection at its front, absorbs 20.9. With only the radiative loss of a perfect absorber with that gap, a film's efficiency would be 23.7%. That is as uncertain as the absorption near the edge.", "At photon energies where a polarisation has a negative ε₁ and an ε₂ under 0.05, it reflects light and hardly absorbs it, so its k counts as zero in the absorption, the onsets and the efficiency.", "The shift exceeds the gap that it corrects, so the strength of the absorption near the edge is uncertain. Where that absorption is strong, the index is uncertain too, even at long wavelengths. In a magnet one shift for all transitions is crude, and those within an ion's own shell, which colour many such crystals, are missing. Its magnetic order, with its orbitals, has less symmetry than the given structure, and so adds to any difference between polarisations. Domains, or warmth, would average that part out.", "HSE06 can hold up moments and open a false gap in a compound of a 4d or 5d metal that is really a metal, as many ruthenates and molybdates are.", "The remaining notes are on the crystal's structure and ground state.", "A distortion to a lower symmetry strains the crystal by up to 0.4% and shifts atoms by up to 0.06 Å, which is averaged out in the structure that is given.", "Without a U, the gap in r²SCAN of a compound with moments on an open d shell can be several times too narrow."]}, "run_times": {"this_property": ["HSE06 single point with band energies (12 atoms, 4×4×4 k-mesh, bands at 6 k-points, spin-polarised): 66 s on 16 vCPUs (Intel Xeon).", "r²SCAN single point with independent-particle optics (12 atoms, 392 k-points, 74 bands, k·p interpolation between the k-points, spin-polarised): 91 s on 16 vCPUs (Intel Xeon).", "r²SCAN single point with independent-particle optics (12 atoms, 392 k-points, 1 k-point for the optics, 19 empty bands, spin-polarised): 99 s on 16 vCPUs (Intel Xeon).", "Together these used 68 vCPU-minutes."]}}